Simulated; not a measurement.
{"formula": "MgMn3TiO8", "space_group": "P1", "property": "magnetic ground state among collinear orders", "method": {"name": "r²SCAN+U (U = 1.7 eV on Mn and 1.4 eV on Ti)", "program": "dft", "known_error": "On oxides and halides with a U in our tests, it told rightly whether a magnet has a net moment or is an antiferromagnet in 158 of 184, missed measured ordered moments by 0.3 μB on average, and gave an order to 10 of 11 that really have none. Its competing phases and elements may have used any of our builds. Put on one zero, their energies agreed within 0.13 meV per atom in nine of ten, but about one magnetic run in fifty ended in another state."}, "notes": ["The moments are spins alone, and a site's is that within a sphere whose radius is about 0.4 of its atom's shortest bond.", "A label such as Mn1 counts that element's sites, in the structure's order.", "In our tests on oxides, the gap in r²SCAN with a U missed measured ones by 0.5 eV on average, and was about as often too wide as too narrow."], "caution": "Some of these results are doubtful; see the notes after them.", "structure": {"cell": {"a": 5.758, "b": 5.851, "c": 5.871, "alpha": 118.32, "beta": 117.52, "gamma": 91.08}, "sites": [["Mg", "1a", 0, 0, 0], ["Mn", "1a", 0.1272, 0.3757, 0.7494], ["Mn", "1a", 0.6166, 0.3754, 0.7515], ["Mn", "1a", 0.6226, 0.8773, 0.2435], ["Ti", "1a", 0.625, 0.3986, 0.2566], ["O", "1a", 0.3826, 0.5861, 0.7538], ["O", "1a", 0.3992, 0.1807, 0.7976], ["O", "1a", 0.4117, 0.1517, 0.2959], ["O", "1a", 0.4161, 0.6332, 0.2538], ["O", "1a", 0.8235, 0.5971, 0.1832], ["O", "1a", 0.8411, 0.1279, 0.2484], ["O", "1a", 0.8594, 0.5894, 0.7159], ["O", "1a", 0.8688, 0.1557, 0.744]], "relaxed_in": "r²SCAN+U (U = 1.7 eV on Mn and 1.4 eV on Ti)", "starting_structure": "a calculated one from the Materials Project"}, "values": {"magnetic_order": "antiferromagnetic", "kind_of_order_is_decided_in_this_method": false, "net_moment_μB_per_formula_unit": 0.0, "site_moments_μB": {"Mn1": [3.28, -3.28], "Mn2": [2.56, -2.56], "Mn3": [3.3, -3.3], "O1": [0.07, -0.07], "O4": [0.07, -0.07], "O5": [0.03, -0.03], "O6": [0.06, -0.06], "O8": [0.04, -0.04]}, "list_of_orders": [{"order": "the ground state's order (spins opposed in all of the Mn1–Mn2 pairs at 2.82 Å, all at 2.95 Å, none of the Mn2–Mn3 pairs at 3.04 Å and all at 4.98 Å)", "energy_meV_per_magnetic_atom": -31}, {"order": "spins opposed in all of the Mn1–Mn2 pairs at 2.82 Å, all at 2.95 Å, none of the Mn2–Mn3 pairs at 3.04 Å and none at 4.98 Å", "energy_meV_per_magnetic_atom": -30}, {"order": "spins opposed in all of the Mn1–Mn2 pairs at 2.82 Å, none at 2.95 Å, all of the Mn2–Mn3 pairs at 3.04 Å and all at 4.98 Å", "energy_meV_per_magnetic_atom": -24}, {"order": "parallel spins", "energy_meV_per_magnetic_atom": 0}]}, "ground_state": {"method": "r²SCAN+U", "program": "dft", "energy_above_hull_meV_per_atom": 94}, "notes_on_the_results": {"notes": ["By their coarse meshes of k-points, the list's energies can be several meV off.", "The magnetic order is undecided, since the lowest states are too close to rank with confidence. One of them has a net moment of 3.0 μB per formula unit, and the values are for another. Spins are opposed in all of the Mn1–Mn2 pairs at 2.81 Å and in all at 2.95 Å.", "This is the lowest state found from 32 collinear starts. The list's distances and energies, per Mn, are from rougher runs with fewer k-points, on the structure relaxed from parallel spins. With the two compared states relaxed and with the full k-points, this state lies 32 meV per Mn below parallel spins. The gap depends on the order: in r²SCAN+U and on the same k-points, another state, with a net moment of 3.0 μB per formula unit, has a gap that is 0.25 eV narrower. The list leaves out further states, from −24 up.", "The electrons with a U may settle in several states, and this is the lowest that a search found in this cell."]}}